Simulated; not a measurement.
{"fragment": "MoCl2", "formula": "MoCl2", "covered_by": "I*, 7 in the cell, or 6.2 a nm²", "face": "Mo(110)", "about": "Part of a network of reactions for the thermal atomic layer deposition of Mo on itself. The slab was cut from the crystal at rev-vdW-DF2's lattice (a = 3.149 Å), and is 6.7 Å thick, with its lowest 50% of atoms held. In rev-vdW-DF2's tests of this slab with Cl, CO and an adatom, a finer k-mesh than the energies' moved an energy of adsorption by up to 0.03 eV (1.5%), a wider cell (where the site was the same) by 0.02 eV (0.8%), and more held layers by 0.02 eV (0.9%), where the percentages are of those energies' mean size. ", "method": "Plane-wave PAW DFT in our DFT code. rev-vdW-DF2 made the structures and vibrations, from starts that learned potentials proposed, and r²SCAN+rVV10, optB88-vdW and RPBE are single points on those structures. optB88-vdW is close kin to rev-vdW-DF2, so their agreement shows little. RPBE has no dispersion, so it binds large fragments too weakly, to the slab and to each other. A star marks what is adsorbed. Energies are electronic, with no zero-point energy unless they say so. PET-MAD ran with D3 dispersion. The slab is Mo64, with its lowest 32 atoms held, in a cell of 1.12 nm² by 25 Å, with a dipole correction. Its k-mesh is 2×2 shifted for structures and 3×3 for energies, which are extrapolated from a Gaussian smearing of 0.2 eV. Each energy had a search for lower electronic states. rev-vdW-DF2's also tested for a magnet, and the other methods have spin only where it found one. In a bond or a structure the slab's atoms are marked (s) and the layer's (l), and z is from the slab's highest atom under the layer alone. Atoms count as bonded within 1.22 times the sum of their covalent radii plus 0.1 Å, and hollows of different stacking aren't told apart. Wavenumbers are with the slab held still, so by the reduced mass the stretch of a bond to one of its atoms is too low, by up to about half where that atom is much the lighter. The layer is held still too, so the stretch of a heavy atom's bond to one of its light atoms can be several times too low. The layer's copies are spectators, and whatever the equation names is added to them. Every structure has that same count, which stay whole on the slab but are arranged anew, and its energy is taken against the layer alone, as its own search arranged it, which needn't be the lowest way. What is added can squeeze the spectators into the rest of a small cell, which can cost more than on a wide face at this coverage. Only a metal atom that is added, bare or in a complex, may bond to spectators, and not if one of its ligands is their like. Any other bond to one counts as another species, and so as another step. Whether such a layer would form, or last at a process's temperature, isn't tested here.", "the_layer_alone_in_rev-vdW-DF2": {"copies_by_their_bonds": {"I to 3 Mo": 6, "I to 4 Mo": 1}}, "known_errors": ["Against 9 binding energies of H, O and small molecules on Ru, Rh and Ir, derived from measurements, the mean absolute error was 0.33 eV (29% of the mean size) in rev-vdW-DF2, 0.49 (43%) in r²SCAN+rVV10, 0.33 (29%) in optB88-vdW and 0.29 (25%) in RPBE. In rev-vdW-DF2, all of them were too strong. RPBE's error is mostly that of NH₃ and two alkanes, which it binds too weakly or not at all. In rev-vdW-DF2, 7 differences between them of over 0.2 eV (0.61 on average) were 25% off, and 100% had the right sign. So rev-vdW-DF2 missed our pass mark (0.2 eV and 25%, with differences under 50% off and 85% right in sign). Trends between faces are barely tested. No measured case had a halogen, a precursor or a large ligand, or was on Mo or a compound.", "In all 26 whole reactions that were checked against tabulated enthalpies (of metal halides, carbonyls and RuO₄), all four methods put the way from the gaseous precursor to the film too far uphill, by a mean 1.6 to 1.9 eV a molecule (47% to 57% of the mean size). Their spread doesn't show this error, and how it's shared among the steps is unknown.", "That check is of clean faces. Among spectators only two values were checked, water's binding among O on Ru and CO's barrier to burning among O on Rh (with 0.44 of a layer, against the measured 0.5), and the mean absolute error was 0.18 eV (20% of the mean size) in rev-vdW-DF2, 0.33 (37%) in r²SCAN+rVV10, 0.18 (21%) in optB88-vdW and 0.27 (30%) in RPBE. These are too few for a pass.", "A lower arrangement may exist. A fragment that is no step's reactant has seldom had such a start.", "Of 161 random states and tops on covered faces, a search twice as long from another seed found one lower by over 0.1 eV for 29 (18%), by 1.12 eV at most, and only a higher one for 25. It found one for 1 of the 2 that had none.", "In 14 random cases with no spin in the narrower cells, VASP's r²SCAN+rVV10 gave the saddles' heights over their two ends within 0.008 eV of this program's on average (1.0% of their mean size), and 0.04 eV at worst."], "search": "The learned potential PET-MAD relaxed 56 starts, and then 32 changes to the lowest. One more had DFT's state on the clean face, held while the spectators settled. Some were set aside, as a spectator rose out of contact with the slab (2 starts); it broke up (1 start). Another learned potential relaxed the lowest again. DFT relaxed 4 of the proposed structures.", "reaction": "Mo(solid) + 2 HCl(g) → MoCl2* + H2(g)", "its_energy_eV": {"covered": {"rev-vdW-DF2": -1.28, "r²SCAN+rVV10": -1.34, "optB88-vdW": -1.38, "RPBE": -0.21, "range": "1.17 eV, 111% of their mean size (0.10 eV without RPBE)", "signs": "agree"}, "clean": {"rev-vdW-DF2": -2.91, "r²SCAN+rVV10": -3.09, "optB88-vdW": -3.1, "RPBE": -2.19}}, "rise_from_the_clean_face_eV": {"rev-vdW-DF2": 1.64, "r²SCAN+rVV10": 1.75, "optB88-vdW": 1.72, "RPBE": 1.98, "range": "0.34 eV, 19% of their mean size (0.11 eV without RPBE)", "signs": "agree"}, "in_rev-vdW-DF2": {"bonded": "Mo to 4 Mo; Cl to 1 Mo; Mo to a spectator's I (×3)", "bonded_on_the_clean_face": "Mo to 4 Mo; Cl to 1 Mo (×2)", "bonds_to_the_slab_Å": {"Mo1–Mo(s)": [2.68, 2.68, 2.89, 3.17], "Cl3–Mo(s)": [2.46]}, "own_bonds_Å": {"Mo1–Cl2": 2.44, "Mo1–Cl3": 2.43}, "bader_charge_e": -0.4, "bader_charges_e": {"Mo1": 0.77, "Cl2": -0.61, "Cl3": -0.56}, "work_function_eV": {"the_layer_alone": 4.12, "with_it": 4.84}, "wavenumbers_cm-1": "77 86 124 126 147 151 229 279 301", "to_the_nearest_spectators_Å": ["Mo1–I(l) 2.91", "Mo1–I(l) 2.94", "Mo1–I(l) 2.94"], "structure_Å": "Mo1 0.00 0.00 2.00; Cl2 0.11 -0.09 4.43; Cl3 -1.95 1.38 2.44; Mo(s) 1.50 -1.06 -0.23; Mo(s) 0.66 1.50 -0.12; Mo(s) -1.19 -1.12 -0.12; Mo(s) -2.01 1.42 -0.01; I(l) 2.36 -1.67 2.28; I(l) 2.09 2.05 2.28; I(l) -1.24 -2.65 2.28"}, "run_times": ["a search for a fragment's layers with the learned potential PET-MAD (74 atoms): 528 s on 16 vCPUs (AMD EPYC).", "anneals by molecular dynamics, and relaxations with a learned potential, and not DFT (71 atoms): 73 s on one shared H100.", "relaxations with a learned potential, and not DFT, 2 runs (71 to 74 atoms): 1 to 2 s each on one shared H100.", "rev-vdW-DF2 relaxation of a slab in our DFT code, 9 runs (71 to 74 atoms): 49 to 296 s each on 16 vCPUs (AMD EPYC, Intel Xeon).", "rev-vdW-DF2 single point on a slab in our DFT code, with a search for lower electronic states, 4 runs (71 to 74 atoms): 24 to 437 s each on 16 vCPUs (AMD EPYC).", "a search for a fragment's poses with the learned potential PET-MAD (67 atoms): 93 s on 16 vCPUs (AMD EPYC).", "a search for a fragment's poses among spectators with the learned potential PET-MAD (74 atoms): 246 s on 16 vCPUs (Intel Xeon).", "a search for spectators' places around a held fragment with the learned potential PET-MAD (74 atoms): 99 s on 16 vCPUs (AMD EPYC).", "r²SCAN+rVV10 single point on a slab in our DFT code, with a search for lower electronic states, 2 runs (71 to 74 atoms): 141 to 271 s each on 16 vCPUs (AMD EPYC).", "optB88-vdW single point on a slab in our DFT code, with a search for lower electronic states, 2 runs (71 to 74 atoms): 50 to 62 s each on 16 vCPUs (AMD EPYC).", "RPBE single point on a slab in our DFT code, with a search for lower electronic states, 2 runs (71 to 74 atoms): 38 to 47 s each on 16 vCPUs (AMD EPYC).", "rev-vdW-DF2 force constants of an adsorbate by finite differences in our DFT code (74 atoms): 534 s on 16 vCPUs (Intel Xeon)."]}